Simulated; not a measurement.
{"formula": "CaNpO2Br", "space_group": "P2_1/m", "property": "effective masses", "method": {"name": "r²SCAN without spin–orbit coupling or phonons, as the bare bands' conductivity masses, averaged over each edge's carriers at 300 K", "program": "The DFT code and BoltzTraP2 26.3.1"}, "notes": ["A carrier's mass is the harmonic mean over directions.", "The distance to the next band is the least at one k-point, among the states within 0.1 eV of the edge.", "The moments are held in their order, which a real crystal may have lost at 300 K. Another order, even of nearly the same energy, can halve or double a heavy mass.", "Values are capped at 50 mₑ. A heavier mass is only rough, and the interpolation's noise can make it far too light.", "In reality an actinide's 5f bands are much changed by spin–orbit coupling and by correlation, which are left out, so the figures for any edge that is made of them are only a rough guide.", "The remaining notes are on the crystal's structure and ground state.", "A partly filled 5f shell has several states in r²SCAN, and a calculation can end in one that is up to 0.1 eV per atom above the lowest, with another gap and another ranking of the magnetic orders.", "The ground state's moments on neptunium are the spins alone, without the orbital moments that spin–orbit coupling brings. The real moments on neptunium, and their order, may be quite different, or they may vanish.", "r²SCAN puts the filled 5f levels of neptunium too high and the empty ones too low, so the real gap may be much wider than r²SCAN's, as it was by 1.5 to 2 eV in our tests of three dioxides.", "With spin–orbit coupling a gap in r²SCAN is usually too narrow, so it needn't be nearer the real one than the gap without.", "r²SCAN can choose the wrong magnetic order, or give one to a crystal that really has none."], "caution": "Some of these results are doubtful; see the notes after them.", "values": {"electron_mass_mₑ": 0.48, "electron_masses_by_direction_mₑ": {"at 4° from the normal to the ab plane": 0.39, "along b": 0.41, "at 4° from a": 0.84}, "electron_density_of_states_mass_mₑ": 0.5, "effective_density_of_conduction_states_at_300_K_per_cm3": 8.8e+18, "distance_to_the_next_conduction_band_of_its_spin_eV": 0.7, "hole_mass_mₑ": 48, "hole_masses_by_direction_mₑ": {"along b": 17, "at 4° from [10−1]": "over 50", "at 13° from [101]": "over 50"}, "hole_density_of_states_mass_mₑ": 17, "effective_density_of_valence_states_at_300_K_per_cm3": 1.8e+21, "distance_to_the_next_valence_band_of_its_spin_eV": 0.07}, "structure": {"cell": {"a": 6.731, "b": 4.162, "c": 7.9, "beta": 103.02}, "sites": [["Ca", "2e", 0.1456, 0.25, 0.4053], ["Np", "2e", 0.1704, 0.25, 0.9014], ["O", "2e", 0.9788, 0.25, 0.1108], ["O", "2e", 0.9936, 0.25, 0.6346], ["Br", "2e", 0.5321, 0.25, 0.2573]], "relaxed_in": "r²SCAN", "starting_structure": "a calculated one from the Open Quantum Materials Database"}, "ground_state": {"method": "r²SCAN", "program": "dft", "energy_above_hull_meV_per_atom": 26, "magnetic_order": "antiferromagnetic"}, "notes_on_the_results": {"notes": ["Holes: 17.3 mₑ along b, 290 at 4° from [10−1] and 1000 at 13° from [101], with a harmonic mean of 48.1. Their density-of-states mass, with all bands and valleys, is 17.4 mₑ. At the edge's own wavevector, the next band of its spin lies 0.39 eV lower. Among the states within 0.1 eV of the edge, that vertical distance falls to about 0.07 eV.", "The gap of these bands, 0.71 eV, is well under HSE06's, 1.68, so their edges may be other states than the real ones, or have other shapes.", "The magnetic cell is twice as large as the crystal's primitive cell. That folds the bands, so the next band can be the same one, brought from another wavevector."], "on_the_method": {"known_error": "We have no test on magnets or on bands as narrow as its holes', whose masses depend strongly on the functional, and whose real carriers often hop as small polarons."}}, "run_times": {"this_property": ["r²SCAN single point with band energies, 7 runs (20 atoms, 96 k-points, spin-polarised): from 53 s (bands at 39 k-points) to 4.1 min (bands at 320 k-points) on 16 vCPUs (Intel Xeon), summing to 16 min.", "BoltzTraP2, band interpolation and Boltzmann transport (20 atoms, 12 bands, 461 irreducible k-points): 20 s on 4 vCPUs (AMD EPYC).", "Together these used 4.3 vCPU-hours."]}}